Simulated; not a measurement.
{"title": "A matched pair for the selective deposition of Ru: Ru(acac)₂(CO)₂, with no inhibitor, on Ru(0001) and on Ta₂O₅", "precursor": "Ru(acac)₂(CO)₂ [bis(acetylacetonato)dicarbonylruthenium]", "co-reactant": "H₂ [hydrogen]", "series": ["Selective deposition: each precursor, with no inhibitor, on two surfaces. The first is bare Ru(0001), and the second is amorphous Ta₂O₅ with 4.7 OH per nm²", "Selective deposition: Ru(acac)₂(CO)₂ [bis(acetylacetonato)dicarbonylruthenium], with no inhibitor, on two surfaces. The first is bare Ru(0001), and the second is each member in turn"], "method": "Plane-wave PAW DFT, on periodic slabs. Learned potentials quenched any glass and proposed the poses and paths, and r²SCAN+rVV10 refined the lowest, so it gives the structures, bond lengths and charges. The other functionals' energies are single points on those structures, with hybrids only where the slab has a gap. A lower pose or path may exist, and only a few sorts of first reaction were searched.", "known_errors": "Such calculations failed our test of whether they predict a measured selectivity. A kinetic rule, which we fixed beforehand, turned their energies into a call of growth on one surface, on the other, or with no selectivity. It was right for 22 of 50 published cases (44%), where always saying “no selectivity” is right for 25. Of the 25 selective cases it got 6 and had 3 backwards, and it called 9 of the other 25 selective. Where all the functionals agreed it was right for 19 of 38. On 24 further cases it got 11, as does that same guess. This tests the slabs, the energies and that rule together, and says nothing of any one energy's accuracy. The simpler comparisons of rates that are given here weren't tested themselves, and neither they nor the methods' agreement should be read as a forecast of whether or where a film grows. Each surface is one small, ideal patch, which is taken to stay as it is. A rate is that of the most reactive site that was found, however scarce, so a face with few such sites can seem as reactive as one with many. Steps, grain boundaries, dirt, later reactions, the precursor's decomposition in the gas and the growth of nuclei are left out, so a ratio of first steps' rates isn't a film's selectivity. This method's transition states missed our check against measurements: r²SCAN+rVV10 put 18 of 19, mostly of small molecules on silicon and metals, lower against the gas than experiments do, and was off by 0.38 eV on average (76% of their mean size, or 3.7 decades in a rate at 250 °C), and rev-vdW-DF2 by 0.30 eV (59%). A second check judged r²SCAN+rVV10's mean errors by pass marks that we fixed beforehand. Its measurements are mostly of small molecules, and its desorptions mostly of weakly bound ones, near 200 K. The 55 free-energy barriers to desorption from metals were 22% off, mostly too high, which passes, but is no better than guessing one value for all (rev-vdW-DF2 was 30% off, mostly too low, and misses). Without Au and Ag r²SCAN+rVV10's error is 32%, which would miss. The 31 on bare oxides and graphite were 18% off, which passes (rev-vdW-DF2 was 29% off, and misses). The 20 prefactors of desorption were 1.5 decades off, mostly too high, which only just passes, but is no better than guessing one value for all. The 16 free-energy barriers to a first reaction on metals were 26% off, mostly too low, which misses (rev-vdW-DF2 was 26% off, mostly too low, and misses). The 14 free-energy barriers to a layer's decomposition on metals were 51% off, mostly too high, which misses, and is no better than guessing one value for all (rev-vdW-DF2 was 50% off, and misses). The worst was four times too high, in a perfect layer that left its fragments no free site, and 3 more layers gave no value. The 10 chances that a precursor reacts at a collision were 4.2 decades off, too high in 8, which misses, and is no better than guessing one value for all (rev-vdW-DF2 was 4.0 decades off, too high in 8, and misses). About half of those references are our estimates from the dose that saturates a face, whereas the calculation is for its best site. The 12 chances that H₂ or CH₄ reacts at a collision with a metal were 1.6 decades off, too high in 12, which passes (rev-vdW-DF2 was 1.0 decades off, too high in 10, and passes). The 43 full layers' densities were 27% off, which misses. On metals the outcome was right for 42 of 43 molecules that react on heating, and 18 of 27 that leave whole, which misses. Another 5 of its slowest cases hadn't ended. No rate was checked for a precursor of Mo, Ru or Hf, on a native oxide, or for any precursor on a layer. The Ta₂O₅ slab isn't in its lowest form. The values here count from the slab as it was prepared, unless they say otherwise.", "definitions": "Energies are electronic ones, in eV, with no zero-point term. A binding energy, a top and a reaction energy count from the surface and the molecule apart, and are negative where they lie lower. A reaction's top is its highest saddle, or what stands in for one, and its products may lie higher still. Its barrier is that top above the whole molecule's bound state, as it's given. No barrier was searched between that state and the gas or a path's start, so the desorption barrier is taken as the binding's size. A reaction's values are those of the site where its path was followed, and its product may lie lower at another. A table of the fastest reaction's rates takes each method's own fastest at each temperature. A star marks what is bound to the surface, and ·H a molecule or ligand that has taken up a hydrogen.", "rates": {"about": "Rates are by transition-state theory, from each named method's energies on r²SCAN+rVV10's structures, with a value for each temperature. The spread is the range of the methods' logarithms. rev-vdW-DF2 and optB88-vdW are close kin, so their agreement shows little. Gases are ideal, with their translation, rigid rotation, symmetry number and spin. Calculated vibrations are r²SCAN+rVV10's harmonic ones, of the whole molecule and of the surface's light atoms that it engages. A small imaginary one counts as real, and any under 50 cm⁻¹ is raised to that. Estimated vibrations come from a rule of ours, which turns a gas's rigid motions into soft vibrations and is fitted to calculated ones, so their prefactors are only typical ones. On 919 calculated states, most of them outside that fit, it misses the free energy's thermal part by 12% on average (about 13-fold in a rate at 280 °C), and by far more with bulky ligands, so it's shifted to match a like calculated state where there is one. Every site is taken to cover 0.2 nm², to match the calculated one, to ignore its neighbours and to trap each molecule that strikes it while it's empty. Desorption follows from that by detailed balance. “At once” marks a constant over kT/h, about 10¹³ s⁻¹, where this theory fails and no spread is given. A reaction's rate is how fast an unreacted site is converted for good, if that were its only reaction. A product can fall back until its by-product leaves, or until a further step uses it up, which is assumed to take a second. Only the time that a site spends unreacted is counted, so a rate can exceed that step's. An H atom that splits off an arriving molecule on a metal is assumed not to return. The rate includes the wait for a molecule, so it can't exceed the collisions, and methods that all reach that limit may still differ on the barrier. Tunnelling, other conformers and a weakly bound molecule's free gliding are left out, so the spread isn't the whole error. These are single steps on an ideal face, and not rates of growth.", "celsius": [150, 250, 350], "pressures_Pa": {"precursor": 10, "co-reactant": 100}}, "surfaces": {"Ru(0001)": {"is": "bare Ru(0001)", "work_function_eV": {"r²SCAN+rVV10": 5.14}}, "Ta₂O₅": {"is": "amorphous Ta₂O₅ with 4.7 OH per nm²", "note": "This is one patch of 1.3 nm² of one glass, whose sites differ from each other and from other patches'.", "slab's_band_edges_from_the_vacuum_eV": {"r²SCAN+rVV10": {"highest_filled": -6.63, "lowest_empty": -2.87}, "HSE06-D3(BJ)": {"highest_filled": -7.41, "lowest_empty": -2.54}}}}, "precursor_on_the_clean_surfaces": {"Ru(0001)": {"cell": "1.57 nm², 100 atoms before the gas, 3×3 k-points and 540 eV", "doubts": ["Some of these results are doubtful; see the notes after them."], "whole_molecule": {"held_by": "5 bonds between its C and the face's Ru, 3 bonds between its Ru and the face's Ru and 4 bonds between its O and the face's Ru", "shortest_distances_Å": {"its C to the face's Ru": 2.04, "its Ru to the face's Ru": 2.56, "its O to the face's Ru": 2.09}, "its_most_stretched_bond": "Ru–O, by 116%", "bader_charge_of_the_bound_molecule_e": -1.45, "binding_energy_eV": {"r²SCAN+rVV10": -4.32, "rev-vdW-DF2": -3.51, "optB88-vdW": -3.38, "spread": "0.94 eV (22%)"}, "vibrations": "calculated", "desorption": {"log10_prefactor_per_second_at_250_C": 20.9, "log10_rate_constant_per_second": {"r²SCAN+rVV10": [-31.3, -21.3, -14.5], "rev-vdW-DF2": [-21.7, -13.5, -8.0], "optB88-vdW": [-20.1, -12.2, -6.9], "spread": [11.2, 9.1, 7.6]}}}, "fastest_reaction_by_r²SCAN+rVV10_at_250_C": {"equation": "Ru(acac)₂(CO)₂ → C₁₂H₁₃O₆Ru* + H*, by C–H scission", "doubts": ["Some of these results are doubtful; see the notes after them."], "sort": "scission of one of its C–H bonds", "lengths_at_its_top_Å": {"C–H, parting": 1.4}, "bader_charge_of_the_gas's_atoms_at_its_end_e": -1.39, "reaction_energy_eV": {"r²SCAN+rVV10": -4.4, "rev-vdW-DF2": -3.51, "optB88-vdW": -3.37, "spread": "1.03 eV (23%)"}, "vibrations": "calculated and estimated", "log10_prefactor_per_second_at_250_C": 12.0, "notes_on_the_results": {"doubts": ["By r²SCAN+rVV10 at 250 °C its H could return within a second, so its rate holds only if that H is carried off.", "Its reaction energy is that of a lower form of the product, to which no way was calculated."]}}, "other_reactions": [{"equation": "Ru(acac)₂(CO)₂ → Ru(acac)₂(CO)* + CO*", "doubts": ["Some of these results are doubtful; see the notes after them."], "r²SCAN+rVV10": {"reaction_energy_eV": -4.27}, "notes_on_the_results": {"doubts": ["At 250 °C its product mostly falls back.", "Its reaction energy is that of a lower form of the product, to which no way was calculated."]}}, {"equation": "Ru(acac)₂(CO)₂ → Ru(acac)(CO)₂* + acac*", "doubts": ["Some of these results are doubtful; see the notes after them."], "r²SCAN+rVV10": {"reaction_energy_eV": -4.32}, "notes_on_the_results": {"doubts": ["At 250 °C its product mostly falls back.", "One of its bonds parts where no saddle was located, so its saddle is that of another stage.", "On its path the molecule comes near its periodic image, so the values include that contact.", "Its reaction energy is that of a lower form of the product, to which no way was calculated."]}}], "notes_on_the_results": {"doubts": ["The bound molecule has a bond far longer than in the gas (Ru–O, by 116%), so it's only loosely called whole. Its binding, and the barriers that count from it, are those of a molecule that has already opened or partly come apart."]}}, "Ta₂O₅": {"cell": "1.27 nm², 102 atoms before the gas, 1×1 k-points and 540 eV", "doubts": ["Some of these results are doubtful; see the notes after them."], "whole_molecule": {"held_by": "3 hydrogen bonds between its O and the face's H", "shortest_distances_Å": {"its O to the face's H": 1.74}, "bader_charge_of_the_bound_molecule_e": 0.08, "binding_energy_eV": {"r²SCAN+rVV10": -1.73, "rev-vdW-DF2": -1.48, "optB88-vdW": -1.91, "HSE06-D3(BJ)": -1.9, "ωB97M-V": -1.8, "spread": "0.43 eV (25%)"}, "vibrations": "calculated", "desorption": {"log10_prefactor_per_second_at_250_C": 21.3, "log10_rate_constant_per_second": {"r²SCAN+rVV10": [1.8, 5.5, 8.0], "rev-vdW-DF2": [4.6, 7.8, 10.0], "optB88-vdW": [-0.4, 3.7, 6.6], "HSE06-D3(BJ)": [-0.3, 3.8, 6.6], "ωB97M-V": [0.9, 4.8, 7.5], "spread": [5.0, 4.1, 3.4]}}}, "fastest_reaction_by_r²SCAN+rVV10_at_250_C": {"equation": "O–H* + Ru(acac)₂(CO)₂ → O–Ru(acac)(CO)₂* + Hacac", "doubts": ["Some of these results are doubtful; see the notes after them."], "sort": "exchange of its acac with the face's O–H", "lengths_at_its_top_Å": {"O–H, parting": 1.0, "H–O, forming": 1.56, "Ru–O, forming": 2.84}, "reaction_energy_with_the_by_product_in_the_gas_eV": {"r²SCAN+rVV10": -0.45, "rev-vdW-DF2": -0.32, "optB88-vdW": -0.52, "HSE06-D3(BJ)": -0.73, "ωB97M-V": -0.57, "spread": "0.41 eV (91%)"}, "desorption_barrier_of_the_by_product_eV": {"r²SCAN+rVV10": 0.2, "rev-vdW-DF2": 0.0, "optB88-vdW": 0.25, "HSE06-D3(BJ)": 0.01, "ωB97M-V": 0.19, "spread": "0.25 eV (125%)"}, "vibrations": "calculated", "log10_prefactor_per_second_at_250_C": 13.5, "notes_on_the_results": {"doubts": ["Its saddle is very loose, or another motion's.", "On its path the molecule comes near its periodic image, so the values include that contact."]}}, "other_reactions": [{"equation": "Ru(acac)₂(CO)₂ → Ru(acac)(CO)₂* + acac*", "doubts": ["Some of these results are doubtful; see the notes after them."], "r²SCAN+rVV10": {"reaction_energy_eV": -0.34}, "notes_on_the_results": {"doubts": ["Its top is a constrained structure, and no saddle.", "At 250 °C its product mostly falls back.", "Its reaction energy is that of a lower form of the product, to which no way was calculated."]}}], "notes_on_the_results": {"doubts": ["The bound molecule comes within 3.0 Å of its periodic image, so its energy includes that contact.", "D3's coefficients for Ru switch near these structures, by a step of about 0.08 eV for each such atom, so HSE06-D3(BJ)'s values are less sure."]}}}, "co_reactant_on_the_clean_surface": {"Ru(0001)": {"cell": "1.01 nm², 64 atoms before the gas, 3×3 k-points and 510 eV", "doubts": ["Some of these results are doubtful; see the notes after them."], "whole_molecule": {"held_by": "2 bonds between its H and the face's Ru", "shortest_distances_Å": {"its H to the face's Ru": 1.7}, "its_most_stretched_bond": "H–H, by 28%", "bader_charge_of_the_bound_molecule_e": -0.07, "binding_energy_eV": {"r²SCAN+rVV10": -0.68, "rev-vdW-DF2": -0.51, "optB88-vdW": -0.43, "spread": "0.25 eV (37%)"}, "vibrations": "calculated", "desorption": {"log10_prefactor_per_second_at_250_C": 14.7, "log10_rate_constant_per_second": {"r²SCAN+rVV10": [7.1, 8.5, 9.5], "rev-vdW-DF2": [9.1, 10.2, 10.9], "optB88-vdW": [10.1, 11.0, 11.6], "spread": [3.0, 2.5, 2.1]}}}, "fastest_reaction_by_r²SCAN+rVV10_at_250_C": {"equation": "H₂ → H* + H*", "doubts": ["Some of these results are doubtful; see the notes after them."], "sort": "scission of its H–H bond", "lengths_at_its_top_Å": {"H–H, parting": 1.17}, "bader_charge_of_the_gas's_atoms_at_its_end_e": -0.56, "barrier_eV": {"r²SCAN+rVV10": 0.02, "rev-vdW-DF2": 0.03, "optB88-vdW": 0.04, "spread": "0.02 eV"}, "top_eV": {"r²SCAN+rVV10": -0.66, "rev-vdW-DF2": -0.48, "optB88-vdW": -0.38, "spread": "0.28 eV (42%)"}, "reaction_energy_eV": {"r²SCAN+rVV10": -1.38, "rev-vdW-DF2": -1.17, "optB88-vdW": -1.04, "spread": "0.34 eV (25%)"}, "vibrations": "calculated", "notes_on_the_results": {"doubts": ["By r²SCAN+rVV10 at 250 °C its H could return within a second, so its rate holds only if that H is carried off."]}}, "log10_rate_of_the_fastest_reaction_per_site_per_second": {"r²SCAN+rVV10": [6.3, 6.2, 6.2], "rev-vdW-DF2": [6.3, 6.2, 6.2], "optB88-vdW": [6.3, 6.2, 6.2], "spread": [0.0, 0.0, 0.0]}, "notes_on_the_results": {"doubts": ["The bound molecule has a bond far longer than in the gas (H–H, by 28%), so it's only loosely called whole."]}}}, "co_reactant_on_what_the_precursor_leaves_at_250_C": {"Ta₂O₅": {"the_fragment": "It's the product of O–H* + Ru(acac)₂(CO)₂ → O–Ru(acac)(CO)₂* + Hacac. The fragment is taken as given. By r²SCAN+rVV10 at 250 °C and 10 Pa it forms at 10^-1.5 s⁻¹ for each site. That first reaction has doubts of its own. An atom that is called the face's may be the fragment's.", "cell": "1.27 nm², 120 atoms before the gas, 1×1 k-points and 540 eV", "doubts": ["Some of these results are doubtful; see the notes after them."], "whole_molecule": {"held_by": "no bond or hydrogen bond, going by distances", "shortest_distances_Å": {"its H to the face's Ta": 3.4}, "bader_charge_of_the_bound_molecule_e": 0.0, "binding_energy_eV": {"r²SCAN+rVV10": -0.09, "rev-vdW-DF2": -0.08, "optB88-vdW": -0.12, "HSE06-D3(BJ)": -0.11, "ωB97M-V": -0.1, "spread": "0.04 eV"}, "vibrations": "calculated", "desorption": {"log10_prefactor_per_second_at_250_C": 12.4, "log10_rate_constant_per_second": {"r²SCAN+rVV10": [12.5, 12.5, 12.4], "rev-vdW-DF2": [12.5, 12.5, 12.5], "optB88-vdW": [12.1, 12.2, 12.2], "HSE06-D3(BJ)": [12.2, 12.2, 12.3], "ωB97M-V": [12.2, 12.3, 12.3], "spread": [0.4, 0.3, 0.3]}}}, "fastest_reaction_by_r²SCAN+rVV10_at_250_C": {"equation": "Ru(acac)(CO)₂* + H₂ → RuH(CO)₂* + Hacac", "sort": "transfer of its hydrogen to the fragment's acac", "lengths_at_its_top_Å": {"H–H, parting": 0.77, "H–O, forming": 1.78, "Ru–H, forming": 2.27}, "barrier_eV": {"r²SCAN+rVV10": 1.7, "rev-vdW-DF2": 1.71, "optB88-vdW": 1.73, "HSE06-D3(BJ)": 1.7, "ωB97M-V": 1.68, "spread": "0.05 eV (3%)"}, "top_eV": {"r²SCAN+rVV10": 1.61, "rev-vdW-DF2": 1.63, "optB88-vdW": 1.62, "HSE06-D3(BJ)": 1.59, "ωB97M-V": 1.58, "spread": "0.05 eV (3%)"}, "reaction_energy_with_the_by_product_in_the_gas_eV": {"r²SCAN+rVV10": 1.01, "rev-vdW-DF2": 0.89, "optB88-vdW": 1.17, "HSE06-D3(BJ)": 0.83, "ωB97M-V": 0.98, "spread": "0.34 eV (34%)"}, "desorption_barrier_of_the_by_product_eV": {"r²SCAN+rVV10": 0.78, "rev-vdW-DF2": 0.58, "optB88-vdW": 0.78, "HSE06-D3(BJ)": 0.75, "ωB97M-V": 0.8, "spread": "0.22 eV (28%)"}, "vibrations": "calculated", "log10_prefactor_per_second_at_250_C": 10.6, "notes_on_the_results": {"doubts": ["A path with a saddle 0.62 eV lower was passed over, for its poorer product or its other stages."]}}, "log10_rate_of_the_fastest_reaction_per_site_per_second": {"r²SCAN+rVV10": [-15.5, -11.8, -9.2], "rev-vdW-DF2": [-15.7, -11.9, -9.3], "optB88-vdW": [-15.6, -11.8, -9.2], "HSE06-D3(BJ)": [-15.3, -11.5, -9.0], "ωB97M-V": [-15.1, -11.4, -8.9], "spread": [0.6, 0.5, 0.4]}, "notes_on_the_results": {"doubts": ["D3's coefficients for Ru switch near these structures, by a step of about 0.11 eV for each such atom, so HSE06-D3(BJ)'s values are less sure."]}}}, "comparison": {"about": "These are calculated steps on ideal slabs, and no forecast of whether or where a film grows, even where the methods agree. A rule that we built on such steps called 22 of 50 published cases of selective deposition rightly (44%), where always saying “no selectivity” gets 25. What follows comes from the same states as the rates above. The precursor's uptake is how often an empty site gains it for at least a second. Where the bound molecule stays that long, every collision is assumed to count, less any that a calculated saddle before that state turns back. Otherwise it's the collisions times the chance of its likeliest reaction that leaves its central atom there. It has a range where a product can fall back or carry that atom off, or where the whole molecule, if it ignored its neighbours, would fill most sites but leaves within a second, as the further step that uses that state up takes a second or no time. Where r²SCAN+rVV10 has a by-product leave within that second, its calculated exit is the further step, and gives no range.", "log10_of_the_precursor's_uptake_on_Ru(0001)_over_that_on_Ta₂O₅": {"r²SCAN+rVV10": ["0.0 to 5.0", 5.6, 5.9], "rev-vdW-DF2": [7.7, 7.8, 7.8], "optB88-vdW": [0.0, "0.0 to 3.8", 4.4], "spread": [7.7, 7.8, 3.4]}, "at_250_C": "By r²SCAN+rVV10, on Ru(0001) the precursor binds by 4.3 eV and stays, and is assumed to be taken up at every collision, which is an upper limit, as any barrier on its way in is left out. On Ru(0001) its bound state already has a bond far longer than in the gas, and so is partly reacted. On Ta₂O₅ the precursor is taken up by reacting (O–H* + Ru(acac)₂(CO)₂ → O–Ru(acac)(CO)₂* + Hacac), at about 10^-1 s⁻¹. On Ta₂O₅ that reaction may have an easier way than the one that is given, so the rate may be too low. Its calculated uptake is at least tenfold faster on Ru(0001) by r²SCAN+rVV10 and rev-vdW-DF2, but left undecided between the two by optB88-vdW. It's over 1 s⁻¹ on both by optB88-vdW."}}